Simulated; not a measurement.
{"formula": "Pd5Ga", "space_group": "Cmmm", "property": "optical response and colour of a metal", "method": {"name": "r²SCAN", "program": "dft", "known_error": "In our tests on 21 metals, its reflectance near 633 nm missed the measured one by 4 percentage points in the median, but by 19 to 28 in copper, TiN and AuAl₂, and in an earlier test by 38 in VN."}, "notes": ["The spectrum is that of independent particles, without local fields or spin–orbit coupling. The free electrons' damping isn't calculated, but taken as 0.1 eV. The transitions between bands are smeared by 0.1 eV, and their lifetimes, which would smooth peaks and dips, are left out.", "A reflectance is a flat surface's at normal incidence, and the colour is that of its mirror reflection in daylight. They and ε are means over polarisations. The film is free-standing and has that mean ε, and the sunlight is AM1.5G. The sphere is far smaller than the wavelength, and a value for a range is a mean over photon energy.", "The lowest plasmon is taken as the first energy at which ε₁ rises through zero with an ε₂ under 2, or under 5 if that zero is sharp."], "caution": "The crystal's structure or ground state is in some doubt; see the notes after the results.", "values": {"unscreened_plasma_energy_of_free_electrons_eV": 4.91, "least_unscreened_plasma_energy_over_polarisations_eV": 4.13, "polarisation_of_plasmon_and_onset": "along a", "lowest_plasmon_eV": null, "interband_onset_eV": null, "reflectance_percent": {"450 nm": 57, "550 nm": 63, "633 nm": 68, "650 nm": 68}, "permittivity_at_633_nm": {"ε1": -12, "ε2": 18}, "interband_ε2": {"0.5 eV": 83, "0.75 eV": 60, "1 eV": 47, "1.25 eV": 41, "1.5 eV": 30, "2 eV": 17, "3 eV": 11, "5 eV": 5.8}, "plasmonic_quality_−ε1/ε2_at_633_nm": 0.66, "colour_CIELAB": {"L*": 84, "a*": 1, "b*": 5, "C*": 6}, "sunlight_absorbed_by_an_opaque_piece_percent": 31, "daylight_through_a_10_nm_film_percent": 26, "width_of_hyperbolic_range_eV": 0.0, "absorption_of_a_small_sphere_in_water_um2_per_um3": {"400 to 700 nm": 18, "700 to 1350 nm": 3.5}, "mean_interband_ε2_from_800_to_2500_nm": 49}, "structure": {"cell": {"a": 3.897, "b": 11.354, "c": 3.991}, "sites": [["Pd", "2a", 0, 0, 0], ["Pd", "4i", 0, 0.3359, 0], ["Pd", "4j", 0, 0.1623, 0.5], ["Ga", "2c", 0.5, 0, 0.5]], "relaxed_in": "r²SCAN", "starting_structure": "a calculated one from the Alexandria database"}, "ground_state": {"method": "r²SCAN", "program": "dft", "energy_above_hull_meV_per_atom": 22, "magnetic_order": "none"}, "notes_on_the_results": {"notes": ["The free electrons' plasma energy is 4.91 eV (5.8 along a, 4.7 along b and 4.1 along c). The plasmon is given for light polarised along a, where the crystal conducts best. That polarisation's ε₁ first rises through zero at 7.50 eV, but with an ε₂ of 2.8 that is too damped to count as a plasmon. With such a loss a zero counts only if its width is under a fifth of its energy, and this one's width is 6.09 eV. That polarisation has no plasmon up to 24 eV.", "For light polarised along a, the ε₂ of the transitions between bands is already over 1 at 0.3 eV, the lowest energy that is looked at, so no onset is given.", "At 633 nm, depending on the polarisation, it reflects 66% along a, 68% along b and 69% along c, a contrast of 3 points.", "The absorption of a small sphere of it in water has no strong, clear peak between 0.5 and 5 eV, but rises to 79 μm² per μm³ by 5 eV. The sphere's plasmon needs ε₁ near −3.5 and a small ε₂.", "From 7.23 eV to 7.50 eV, ε₁ is negative for one polarisation and positive for another. But to count as hyperbolic it has to be larger in size than ε₂ in both, and no such range is 0.05 eV wide. Within that stretch it comes nearest at 7.34 eV, where ε is −0.16 + 2.9i along a, −0.15 + 3.1i along b and 0.15 + 2.9i along c.", "The remaining notes are on the crystal's structure and ground state.", "The crystal lies 22 meV per atom above another structure of this formula, one built by analogy with a form of Pd₅Al, in space group Pnma."]}, "run_times": {"this_property": ["r²SCAN single point with independent-particle optics (6 atoms, 672 k-points, 336-point k-mesh for the optics, 106 bands, k·p interpolation between the k-points): 89 s on 4 vCPUs (Intel Xeon)."]}}